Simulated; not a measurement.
{"formula": "Pt2CuZn3", "space_group": "P-3m1", "property": "electric field gradients and quadrupole couplings", "method": {"name": "r²SCAN", "program": "dft", "known_error": "In our tests on 74 crystals, 83 quadrupole couplings of various elements lay typically 10% from the measured ones, and within 25% four times in five, though small ones can be far off."}, "notes": ["Spin–orbit coupling is left out, which can move the gradients at and beside Pt. In our tests it moved some heavy elements' by next to nothing, and Bi's in Bi₂Se₃ by over half."], "caution": "Some of these results are doubtful; see the notes after them.", "structure": {"cell": {"a": 4.262, "c": 10.454}, "sites": [["Pt", "1a", 0, 0, 0], ["Pt", "1b", 0, 0, 0.5], ["Pt", "2d", "1/3", "2/3", 0.172], ["Cu", "2d", "1/3", "2/3", 0.6679], ["Zn", "2c", 0, 0, 0.2532], ["Zn", "2d", "1/3", "2/3", 0.4189], ["Zn", "2d", "1/3", "2/3", 0.9146]], "relaxed_in": "r²SCAN", "starting_structure": "a calculated one from the Alexandria database"}, "values": {"sites": null}, "ground_state": {"method": "r²SCAN", "program": "dft", "energy_above_hull_meV_per_atom": 30, "magnetic_order": "none"}, "notes_on_the_results": {"notes": ["The gradients are for atoms at rest. Vzz is the tensor's principal value of largest size, in 10²¹ V/m², and η its asymmetry. A site's number counts its element's sites in the structure's order. None is given as a value, since a gradient at Pt didn't settle.", "At Pt1, Vzz = −1.70 along c (towards a neighbouring Zn) and η = 0.", "At Pt2, Vzz = +1.01 along c (towards a neighbouring Zn) and η = 0.", "The gradient at Pt3 didn't settle, since its Vzz of about −0.57 changes by 0.24 on a coarser mesh of k-points.", "By Löwdin's projections, Pt1's d orbitals hold 9.36 electrons, and dxy + dx²−y² − (dxz + dyz)/2 − dz² is 0.00, with z along the axis of Vzz; Pt2's d orbitals hold 9.40 electrons, and dxy + dx²−y² − (dxz + dyz)/2 − dz² is 0.00, with z along the axis of Vzz. These counts move charge from anions to cations, so they compare only between sites with like neighbours, and to about 0.03 electron. A positive imbalance makes Vzz more positive, but uneven p orbitals, which aren't counted, often outweigh it.", "Vzz at other sites: Cu +0.11, Zn1 −1.14, Zn2 −0.97, Zn3 +2.25. Vzz at Cu is unsure, since it changes much with the k-points.", "At another element's site that isn't called unsure, a coarser mesh of k-points may change the gradient by up to a quarter, or by 0.04 × 10²¹ V/m² where it is small."]}, "run_times": {"this_property": ["r²SCAN single point with electric field gradients (12 atoms, 1,125 k-points, 800 eV cutoff): 33 s on 16 vCPUs (AMD EPYC).", "r²SCAN single point with electric field gradients (12 atoms, 576 k-points, 800 eV cutoff): 61 s on 4 vCPUs (AMD EPYC).", "r²SCAN single point (12 atoms, 576 k-points): 32 s on 4 vCPUs (AMD EPYC).", "Together these used 15 vCPU-minutes."]}}